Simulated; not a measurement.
{"material": "amorphous Lu₂Si₂O₇ on 4H-SiC", "family": "amorphous insulators on GaN and silicon carbide", "design": {"channel": "4H-SiC", "host": "Si", "guest": "Lu", "share": 0.5, "nitrogen": 0}, "what": "one cell of amorphous Lu₂Si₂O₇", "formula": "Lu20O70Si20", "method": "Quenched from the melt with the learned potential PET-MAD, which also gave the vibrations, and relaxed with its cell in r²SCAN (our DFT code). The gap with vibrations is from one snapshot, so its difference from the gap at rest is noisy. A gap is at Γ. It passes over one filled level for every 20 anions, and up to as many empty ones that are spread over fewer than ten atoms. The optical permittivity is from r²SCAN in VASP.", "check_against_measurements": {"summary": "Barriers for holes were compared with 18 photoemission values from three groups, mostly of simple oxides on GaN. A change of insulator within one group's values was 0.63 eV off, against 1.03 eV for predicting no change, but among the metal oxides alone it was hardly better than predicting no change. Barriers for electrons failed the same check (1.6 eV off, no better than no change), and oxynitrides, the interface's own dipole and the other properties are unchecked.", "properties": {"barrier for holes": {"bar": "missed, with an error in a change of 0.63 eV, where 0.5 was allowed and predicting no change gives 1.03", "least_change_taken_as_resolved": "0.65 eV"}}, "failed": {"barrier for electrons": "an error in a change of 1.63 eV, against a bar of 0.50 and 1.60 for predicting no change"}}, "known_limit": "Against 12 measured cases on GaN and SiC, ten of this method's conduction edges were within about 0.8 eV, as often high as low. MgO's was about 3 eV too low, and that of an oxide of Al and Ti 1.5 eV too high. So a change in the barrier for electrons between insulators was no better than predicting none.", "caveats": ["By our own rule, a cell is partly crystallised if its cations' strongest Bragg peak is over half a perfect crystal's. Glassy ones have 0.15 to 0.4 of it, and some lie between.", "The hybrid's gaps of these glasses can miss those of real films by about 2 eV either way. Silica's is 9.9 eV against a measured 8.9 (Afanas'ev and Stesmans, 2000), and MgO's barriers on GaN are 2.3 eV for holes and 0.1 for electrons, against a measured 1.2 and 2.8 (Supardan and colleagues, 2019)."], "quench_ps": 14.1, "partly_crystallised": false, "density_g_cm3": 5.468, "optical_permittivity_zz": 2.747, "gap_ev": {"r2scan": 4.647, "hse06": 5.814, "dielectric_dependent_pbe0": 7.687, "dielectric_dependent_pbe0_with_vibrations": 7.453}, "cations": {"Lu": {"anions_around": 6.35, "median_bond_angstrom": 2.268}, "Si": {"anions_around": 4.0, "median_bond_angstrom": 1.628}}, "largest_force_left_ev_angstrom": 0.042, "structure_from_learned_potential": {"lattice_angstrom": [[11.639, 0.0, 0.0], [0.0, 11.639, 0.0], [0.0, 0.0, 11.639]], "sites_fractional": [["Si", 0.7307, 0.7028, 0.5143], ["O", 0.5579, 0.9887, 0.3404], ["O", 0.6501, 0.6571, 0.6193], ["Si", 0.8116, 0.9247, 0.1326], ["Lu", 0.0662, 0.7762, 0.1562], ["Si", 0.1203, 0.8185, 0.725], ["O", 0.2657, 0.7675, 0.1408], ["Lu", 0.426, 0.6609, 0.2053], ["Lu", 0.343, 0.9424, 0.7881], ["O", 0.7088, 0.2668, 0.3119], ["Lu", 0.6411, 0.4467, 0.3917], ["O", 0.7725, 0.0327, 0.2131], ["O", 0.7087, 0.8985, 0.6718], ["Lu", 0.0996, 0.2578, 0.1573], ["Lu", 0.597, 0.9716, 0.5381], ["Lu", 0.6116, 0.1364, 0.1964], ["O", 0.2711, 0.1794, 0.1355], ["O", 0.6301, 0.6896, 0.1691], ["Lu", 0.5994, 0.786, 0.7554], ["O", 0.5006, 0.601, 0.797], ["O", 0.3691, 0.0582, 0.9294], ["O", 0.3115, 0.2378, 0.4989], ["O", 0.5364, 0.3183, 0.767], ["Si", 0.0228, 0.0324, 0.0723], ["O", 0.2761, 0.637, 0.327], ["O", 0.588, 0.1482, 0.881], ["Lu", 0.001, 0.6186, 0.6157], ["O", 0.7092, 0.8299, 0.461], ["O", 0.5827, 0.7219, 0.9517], ["O", 0.3762, 0.6265, 0.0077], ["O", 0.9056, 0.9673, 0.0371], ["O", 0.7203, 0.2737, 0.091], ["O", 0.2954, 0.0872, 0.686], ["O", 0.7025, 0.8786, 0.0592], ["Si", 0.5011, 0.604, 0.9342], ["Si", 0.4268, 0.0295, 0.3436], ["O", 0.9039, 0.2992, 0.8719], ["O", 0.2945, 0.8108, 0.4713], ["O", 0.0357, 0.1466, 0.9949], ["O", 0.1251, 0.8213, 0.3229], ["Lu", 0.1254, 0.0111, 0.3495], ["O", 0.7334, 0.6127, 0.4057], ["O", 0.9086, 0.456, 0.7037], ["O", 0.33, 0.3375, 0.2905], ["Si", 0.5987, 0.7888, 0.0771], ["Si", 0.8572, 0.429, 0.8407], ["O", 0.5258, 0.9293, 0.8559], ["O", 0.1408, 0.6658, 0.0039], ["Si", 0.3779, 0.2448, 0.1931], ["O", 0.9834, 0.6153, 0.2055], ["Lu", 0.8663, 0.13, 0.3398], ["O", 0.2581, 0.7953, 0.6878], ["O", 0.0959, 0.349, 0.9809], ["Lu", 0.0683, 0.5101, 0.3475], ["O", 0.8752, 0.8183, 0.1963], ["O", 0.8895, 0.2615, 0.5576], ["Si", 0.5891, 0.1921, 0.7415], ["O", 0.3173, 0.977, 0.2779], ["O", 0.1288, 0.9433, 0.0773], ["O", 0.4747, 0.828, 0.1238], ["O", 0.5341, 0.101, 0.6576], ["O", 0.5465, 0.4977, 0.0047], ["O", 0.3064, 0.8278, 0.9321], ["Lu", 0.5932, 0.4769, 0.6795], ["O", 0.2015, 0.4207, 0.4432], ["O", 0.1128, 0.6539, 0.4722], ["O", 0.5155, 0.4269, 0.5222], ["O", 0.9536, 0.471, 0.4906], ["O", 0.7632, 0.465, 0.2241], ["Lu", 0.8686, 0.9091, 0.5593], ["Si", 0.2029, 0.7333, 0.3989], ["Si", 0.509, 0.0436, 0.9342], ["Si", 0.8695, 0.4, 0.5758], ["O", 0.0718, 0.6956, 0.7606], ["O", 0.91, 0.5178, 0.9305], ["Lu", 0.0919, 0.0656, 0.686], ["Si", 0.2687, 0.7212, 0.008], ["O", 0.378, 0.6302, 0.5746], ["Lu", 0.3743, 0.5062, 0.4462], ["O", 0.0428, 0.8688, 0.6204], ["Lu", 0.0479, 0.5147, 0.0451], ["O", 0.1172, 0.4304, 0.1959], ["O", 0.4618, 0.8422, 0.6355], ["O", 0.7194, 0.4317, 0.8337], ["Lu", 0.7938, 0.6469, 0.2378], ["Si", 0.8154, 0.1536, 0.6156], ["O", 0.9581, 0.0003, 0.4192], ["Lu", 0.3272, 0.955, 0.0879], ["O", 0.4974, 0.5387, 0.3166], ["O", 0.7553, 0.0852, 0.5069], ["O", 0.8628, 0.7146, 0.5644], ["O", 0.1758, 0.0611, 0.5151], ["O", 0.5289, 0.0383, 0.0707], ["O", 0.4014, 0.0347, 0.4824], ["O", 0.9124, 0.2848, 0.2246], ["Si", 0.0348, 0.2547, 0.8981], ["O", 0.1426, 0.9327, 0.8033], ["O", 0.4854, 0.2785, 0.1136], ["O", 0.0941, 0.2136, 0.7842], ["Si", 0.3538, 0.7625, 0.59], ["Si", 0.2386, 0.2966, 0.3943], ["Lu", 0.6021, 0.3365, 0.9605], ["O", 0.7253, 0.2067, 0.7058], ["O", 0.445, 0.1588, 0.2873], ["O", 0.7364, 0.4266, 0.5581], ["Si", 0.3025, 0.1086, 0.5511], ["O", 0.9079, 0.0652, 0.6672], ["O", 0.0164, 0.0801, 0.205], ["O", 0.1397, 0.2158, 0.3421], ["Si", 0.7821, 0.3294, 0.2034]]}, "structure_after_r2scan": {"lattice_angstrom": [[11.596, -0.096, 0.284], [-0.096, 11.82, 0.01], [0.284, 0.01, 11.488]], "sites_fractional": [["Si", 0.7297, 0.7046, 0.5105], ["O", 0.5592, 0.9905, 0.3374], ["O", 0.6487, 0.6575, 0.6201], ["Si", 0.8151, 0.9236, 0.1313], ["Lu", 0.0682, 0.7778, 0.1572], ["Si", 0.11, 0.8221, 0.7303], ["O", 0.2649, 0.7654, 0.1411], ["Lu", 0.4262, 0.6526, 0.2069], ["Lu", 0.3403, 0.9447, 0.7876], ["O", 0.7067, 0.2668, 0.3101], ["Lu", 0.6398, 0.4457, 0.3917], ["O", 0.7749, 0.0319, 0.2106], ["O", 0.7043, 0.9009, 0.6689], ["Lu", 0.1034, 0.261, 0.1544], ["Lu", 0.5963, 0.9736, 0.5363], ["Lu", 0.6156, 0.1343, 0.1925], ["O", 0.2718, 0.1768, 0.1388], ["O", 0.6352, 0.6866, 0.1677], ["Lu", 0.5948, 0.7867, 0.7549], ["O", 0.504, 0.597, 0.8005], ["O", 0.369, 0.0544, 0.9327], ["O", 0.3051, 0.2371, 0.5003], ["O", 0.5358, 0.3175, 0.7715], ["Si", 0.0302, 0.0341, 0.0702], ["O", 0.2679, 0.6337, 0.3286], ["O", 0.5883, 0.149, 0.8829], ["Lu", 0.991, 0.6192, 0.6205], ["O", 0.7076, 0.8291, 0.4576], ["O", 0.5869, 0.7211, 0.9516], ["O", 0.3774, 0.6235, 0.0106], ["O", 0.9146, 0.9669, 0.0347], ["O", 0.7226, 0.274, 0.0863], ["O", 0.2869, 0.087, 0.6885], ["O", 0.707, 0.8779, 0.0585], ["Si", 0.506, 0.602, 0.9385], ["Si", 0.4277, 0.0293, 0.345], ["O", 0.904, 0.2978, 0.8754], ["O", 0.3013, 0.8093, 0.4671], ["O", 0.0436, 0.1468, 0.99], ["O", 0.1262, 0.8223, 0.3262], ["Lu", 0.1258, 0.0151, 0.3448], ["O", 0.7308, 0.6122, 0.4036], ["O", 0.9106, 0.4488, 0.6989], ["O", 0.3295, 0.3337, 0.2909], ["Si", 0.6037, 0.7861, 0.0789], ["Si", 0.8602, 0.4243, 0.8407], ["O", 0.5269, 0.9306, 0.8549], ["O", 0.144, 0.6648, 0.001], ["Si", 0.3784, 0.2403, 0.1946], ["O", 0.9872, 0.6165, 0.2049], ["Lu", 0.8679, 0.1317, 0.3357], ["O", 0.2483, 0.8003, 0.6874], ["O", 0.0967, 0.3497, 0.977], ["Lu", 0.0827, 0.5192, 0.3454], ["O", 0.8751, 0.8174, 0.1936], ["O", 0.8904, 0.2627, 0.5461], ["Si", 0.5873, 0.1933, 0.7426], ["O", 0.3189, 0.9765, 0.2817], ["O", 0.1347, 0.9461, 0.0831], ["O", 0.4778, 0.8211, 0.1302], ["O", 0.5323, 0.1014, 0.6614], ["O", 0.5485, 0.499, 0.0114], ["O", 0.3147, 0.8223, 0.9291], ["Lu", 0.5964, 0.4755, 0.6836], ["O", 0.1987, 0.4192, 0.4475], ["O", 0.113, 0.6606, 0.4831], ["O", 0.5126, 0.4302, 0.5304], ["O", 0.9555, 0.4755, 0.4833], ["O", 0.7655, 0.4629, 0.219], ["Lu", 0.8677, 0.9104, 0.5583], ["Si", 0.2026, 0.7372, 0.4015], ["Si", 0.5093, 0.0422, 0.9343], ["Si", 0.8715, 0.3987, 0.5683], ["O", 0.0549, 0.7016, 0.7647], ["O", 0.9149, 0.5146, 0.9264], ["Lu", 0.0862, 0.0624, 0.6914], ["Si", 0.2729, 0.7178, 0.0075], ["O", 0.3714, 0.634, 0.5814], ["Lu", 0.3712, 0.5049, 0.4598], ["O", 0.0359, 0.877, 0.6286], ["Lu", 0.0491, 0.5141, 0.0436], ["O", 0.1221, 0.4327, 0.1923], ["O", 0.457, 0.8435, 0.6371], ["O", 0.7224, 0.4299, 0.8352], ["Lu", 0.7973, 0.6435, 0.233], ["Si", 0.8148, 0.1563, 0.6099], ["O", 0.9558, 0.0013, 0.4142], ["Lu", 0.3337, 0.9465, 0.0921], ["O", 0.4946, 0.5379, 0.3224], ["O", 0.7536, 0.0878, 0.5039], ["O", 0.8616, 0.7175, 0.5581], ["O", 0.1738, 0.0578, 0.5142], ["O", 0.5268, 0.0336, 0.0724], ["O", 0.4014, 0.0377, 0.4859], ["O", 0.9131, 0.285, 0.2152], ["Si", 0.0361, 0.256, 0.8955], ["O", 0.1349, 0.9314, 0.813], ["O", 0.4881, 0.2749, 0.1116], ["O", 0.0926, 0.2183, 0.775], ["Si", 0.3495, 0.7647, 0.5913], ["Si", 0.2334, 0.2962, 0.3977], ["Lu", 0.6006, 0.3368, 0.9627], ["O", 0.7242, 0.2117, 0.7022], ["O", 0.4449, 0.1568, 0.2874], ["O", 0.738, 0.4254, 0.5551], ["Si", 0.2974, 0.109, 0.5522], ["O", 0.9034, 0.0699, 0.6629], ["O", 0.0182, 0.0855, 0.2026], ["O", 0.134, 0.2175, 0.3458], ["Si", 0.7833, 0.3287, 0.1986]]}, "run_times": ["r²SCAN and HSE06 on the channel's crystal in our DFT code (8 atoms): 8 s on 16 vCPUs (Intel Xeon).", "melt, quench and vibrations of the glass with PET-MAD, 6 runs (110 atoms): 1,744 to 3,877 s each on 4 vCPUs (AMD EPYC).", "r²SCAN relaxation of the glass in our DFT code, 6 runs (110 atoms): 116 to 485 s each on 16 vCPUs (AMD EPYC, Intel Xeon).", "levels of the glass in our DFT code, once with HSE06 and twice with dielectric-dependent PBE0, 6 runs (110 atoms): 393 to 853 s each on 16 vCPUs (AMD EPYC, Intel Xeon).", "melt and quench of the insulator on the channel with PET-MAD, 10 runs (279 atoms): 1,204 to 2,009 s each on 16 vCPUs (AMD EPYC).", "r²SCAN relaxation of the stack in our DFT code, 10 runs (375 atoms): 224 to 654 s each on 16 vCPUs (AMD EPYC, Intel Xeon)."]}